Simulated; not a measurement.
{"formula": "Ba2LaSbO6", "space_group": "R-3", "property": "point defect", "of": {"defect": "O vacancy"}, "method": {"name": "DD-RSH-CAM supercell at one k-point, with the atoms held where r²SCAN left them after a search in PBEsol, and corrected for its size", "program": "Our DFT code for the hybrid's energies, with VASP 6.6.1 for the search and the defect's orbitals, our DFT code for the band gap and the permittivities, and pydefect 0.10.1 for the correction", "known_error": "Seven anion vacancies' levels were 0.2 eV from measured ones on average. Those checks against measurement, and any on this hybrid's levels in the notes, took its energies from VASP, and weren't repeated with our DFT code's, which are used here."}, "notes": ["Charges from +2 to −2 were calculated, in a supercell of 60 atoms whose images lie 10.5 Å apart. There, at one mean-value k-point, away from Γ, VASP relaxed 13 defect structures with PBEsol, and then, with r²SCAN, the best at each charge that the defect held. A relaxation stops, often at its first step in the second functional, once it is predicted to gain under 4 meV more in the first or 8 meV in the second, and that gain is counted. One that runs out of steps may have up to 50 meV left. The size correction (after Kumagai and Oba) uses a static permittivity of 20 to 27 by axis.", "In our tests on nine oxides of Zn, Cd or main-group metals, DD-RSH-CAM's gap was always wider than the measured one, by 0.7 eV on average. So this gap may be too wide, and levels may lie nearer one edge or both than is given.", "The remaining notes are on the crystal's structure and ground state.", "The gap in r²SCAN is typically 20 to 30% too narrow, by our tests."], "caution": "Some of these results are doubtful; see the notes after them.", "structure": {"cell": {"a": 6.14, "c": 14.852}, "sites": [["Ba", "6c", 0, 0, 0.2517], ["La", "3a", 0, 0, 0], ["Sb", "3b", 0, 0, 0.5], ["O", "18f", 0.031, 0.4669, 0.2441]], "relaxed_in": "r²SCAN", "starting_structure": "a calculated one from the Materials Project"}, "values": {"host_band_gap_eV": 7.24, "stable_charges": null, "transition_levels": [{"charges": "+2/0", "above_valence_band_eV": 3.95, "below_conduction_band_eV": 3.28}, {"charges": "0/-2", "above_valence_band_eV": null, "below_conduction_band_eV": null}]}, "ground_state": {"method": "r²SCAN", "program": "our DFT code", "energy_above_hull_meV_per_atom": 0, "magnetic_order": "none"}, "notes_on_the_results": {"notes": ["VASP then ran DD-RSH-CAM on five of the defect's structures and on the perfect cell, with the atoms held. Those are the states that were stable in r²SCAN or might become so, and the hybrid hasn't tested any other charge. The valence-band top is the perfect cell's highest level, moved by r²SCAN's step from its k-point to the true top, and the gap of 7.2 eV is DD-RSH-CAM's by our DFT code. These values leave out spin–orbit coupling, which hardly changes the ground state's gap. DD-RSH-CAM's share of exact exchange falls from 100% at short range to 25% at long range, which is the inverse of the crystal's electronic permittivity, and is half way between at 0.3 Å. Our DFT code then ran each of VASP's DD-RSH-CAM supercells again, with its own PAW files, starting from VASP's spins, and sought no other spin. The hybrid's energies and forces, the potentials for its size corrections and the perfect cell's levels are all our DFT code's. VASP's runs give only the shapes and heights of the defect's orbitals, which decide whether a state counts, and the atoms' shares of the spin.", "The study in r²SCAN has these doubts. At a charge of −2, but for the move of the conduction-band bottom to HSE06's, electrons are bound hardly more deeply than in the perfect crystal, if at all, and may lie on the host. So that charge isn't counted. Whether a charge more negative than 0 is stable isn't known, since that turns on an energy that this method can't give. The hybrid ran only on its structures, so a level beside a charge of −2 isn't settled here either.", "As the Fermi level rises through the gap, the defect's charge seems to go from +2 to 0, then −2. (+2/0) lies 3.95 eV above the valence-band top and 3.28 eV below the conduction-band bottom. It takes more than one electron at once, but there the charge +1 lies 0.09 eV higher, so near that a negative U isn't shown. (0/−2) isn't settled, and came out 5.54 eV above the valence-band top and 1.70 eV below the conduction-band bottom. It takes more than one electron at once (negative U), and there the charge −1 lies 0.87 eV higher.", "Counting from the valence-band top, the study from r²SCAN's energies, in HSE06's gap of 5.9 eV, has (+2/0) at 2.93 eV; (0/−2) at 4.60 eV. That puts (+2/0) 2.93 eV and (0/−2) 1.26 eV below HSE06's conduction-band bottom. Not all of that study's levels are settled.", "At a charge of +2, its nearest Sb (at first 2.00 Å away) moves about 0.05 Å outwards, and its nearest La (at first 2.37 Å away) moves about 0.05 Å outwards. At a charge of 0, its nearest Sb (at first 2.00 Å away) moves about 0.2 Å inwards, and its nearest La (at first 2.37 Å away) moves by under 0.05 Å on average. At a charge of −2, its nearest Sb (at first 2.00 Å away) moves about 0.2 Å inwards, and its nearest La (at first 2.37 Å away) moves about 0.2 Å inwards.", "At a charge of 0, DD-RSH-CAM leaves a force of 1.1 eV/Å, net of any in the perfect cell, on an atom, so that state might gain up to some tenths of an eV by relaxing.", "Much of the conduction-band bottom lies on La, whose 4f levels r²SCAN misplaces, so the defect's levels are less sure than usual."]}, "run_times": {"this_property": ["Our DFT code, r²SCAN DFPT permittivity and Born charges with their ground state (10 atoms, 4×4×4 k-mesh, further k-points of its own for the field's response): 11 s on 16 vCPUs (AMD EPYC).", "Our DFT code, RPA@r²SCAN dielectric matrix at one q-point with its ground state (10 atoms, 4 k-points, 674 empty bands, 150 eV screening cutoff): 10 s on 16 vCPUs (AMD EPYC).", "Our DFT code, DD-RSH-CAM single point (10 atoms, 3×3×3 k-mesh): 22 s on 16 vCPUs (AMD EPYC).", "Our DFT code, DD-RSH-CAM's screened stand-in single point with band energies (10 atoms, 3×3×3 k-mesh, bands at 1 k-point): 28 s on 16 vCPUs (AMD EPYC).", "Our DFT code, r²SCAN single point (10 atoms, 4×4×4 k-mesh): 7 s on 4 vCPUs (AMD EPYC).", "Our DFT code, HSE06 single point with band energies (10 atoms, 3×3×3 k-mesh, bands at 1 k-point): 16 s on 16 vCPUs (AMD EPYC).", "Our DFT code, r²SCAN single point with band energies (10 atoms, 5×5×5 k-mesh, bands at 4 k-points): 10 s on 4 vCPUs (AMD EPYC).", "Our DFT code, r²SCAN DFPT Γ-point phonons, permittivity and Born charges with their ground state (10 atoms, 4×4×4 k-mesh, further k-points of its own for the field's response): 22 s on 16 vCPUs (AMD EPYC).", "pydefect, finite-size charge corrections, 18 runs: 2 to 3 s each on 4 vCPUs, summing to 43 s.", "pydefect, finite-size charge corrections, 4 runs: 2 to 3 s each on 16 vCPUs, summing to 10 s.", "Our DFT code, DD-RSH-CAM single point of a supercell, 6 runs (1 k-point): from 3.0 min (59 atoms) to 16 min (59 atoms, spin-polarised) on 4 vCPUs (Intel Xeon), summing to 44 min.", "Its runs, timed or not, include those on the perfect crystal, and the semilocal search for the defect's structures."]}}